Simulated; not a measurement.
{"what": "the O 1s, Si 2p and Hf 4f XPS lines at a defect", "defect": "interstitial H", "place": "1.5 Å into the amorphous SiO₂ from interface 1, monoclinic HfO₂(001) under amorphous SiO₂", "stack": "monoclinic HfO₂(001) on amorphous SiO₂", "series": ["XPS lines: interstitial H in a stack of monoclinic HfO₂(001) on amorphous SiO₂, by its depth at interface 1, monoclinic HfO₂(001) under amorphous SiO₂"], "model": "The clean cell has 267 atoms and is 11.5 × 11.6 Å in the plane. It repeats 13 Å of monoclinic HfO₂ and 14 Å of amorphous SiO₂, with no vacuum. The periodic stack has 13 Å of monoclinic HfO₂(001), at its own lattice, and 14 Å of amorphous SiO₂, with two abrupt interfaces and no hydrogen. The glass was melted and quenched between the crystal's faces, with springs to keep the crystal whole, on the learned potential NEP89, and then annealed on the learned potential PET-MAD, while a restraint kept the layers from polarising along the normal. This one was chosen from 8 that r²SCAN relaxed, by their energies, gaps, built-in fields and odd coordinations. r²SCAN aged it by keeping whichever of 377 local disturbances lowered it, and relaxed its atoms and its period. It is one model of many possible local structures.", "method": "XPS binding energies by ΔSCF in VASP 6.6.1, with plane waves to 420 eV and PAW potentials, in the screened hybrid HSE06, the meta-GGA r²SCAN and the GGA PBEsol, each self-consistent. A binding energy is the total energy with one core electron taken from one atom, less the ground state's, with the atoms held. The valence electrons relax about the hole. The hole is spherical and has no spin, and the other core electrons are frozen, so there are no multiplets, spin–orbit splittings, satellites or widths. The structures were relaxed beforehand in our DFT code's HSE06. The runs have the one k-point (¼, ¼, ¼). The electron leaves the cell, and the hole's periodic images are removed by this study's own solution of Komsa and Pasquarello's model, with the layers' calculated optical permittivities. That leaves a lone hole at its nearest interface, with the thick layer on each side going on for ever, and with any layer of under 8.5 Å between them as it is. No layer has free carriers. The defect has the lowest form that a search found near its site, from starts that were built by rule or proposed by learned potentials. It's named as it was built, and its bonds show what it became. Only a few of the added and near atoms have a hole. Most near ones were picked for a bond to an added atom or for the largest change of their potential in our DFT code, so they aren't typical. Each charge has the spin that a search for lower electronic states found in our DFT code, and keeps it with the hole. Of the charges that stayed at the defect, those given are up to three that HSE06 has lowest as the Fermi level crosses the gap of monoclinic HfO₂, with the one at its top, and the neutral one of a bare O vacancy. None under −4 was tried, and those over +4 only for some impurities and added protons. The defect's own images are removed by that model too, with static permittivities, and its cell is lined up with the clean stack at the far atoms. The PAW files are H, Hf_sv_GW, O and Si_GW. VASP's warning from BRMIX comes once, as a charged cell's run starts from neutral atoms' densities, and is harmless there. Where mixing didn't settle, a run went on by direct minimisation, and any error from FEXCP is that first try's.", "known_errors": "Against measurements, this study's HSE06 values (r²SCAN's at metals) were off on average by 0.32 eV (28.4%) in 55 shifts of atoms at interfaces or defects (with the right sign in 50 of the 51 of 0.3 eV or more), 0.33 eV (12.1%) in 16 shifts between layers (with the right sign in 16 of the 16 of 0.3 eV or more) and 0.42 eV (42% of a typical shift of 1 eV) in 38 lines counted from another element's or from a metal's Fermi level. Our marks are 25% with nine right signs in ten for each of the first two groups, and 0.5 eV for the third. By those, the first misses. Without GeO₂'s values, whose miss led us to change Ge's PAW file, the first group was 0.29 eV (26.6%) off, and the first misses. 49 more measured values have no calculated one. A measured peak's assignment to a bonding is itself often inferred, and some were measured on another shell, as Ga's and Ge's 3d. Of the shifts in the first two groups, O's 12 were 0.50 eV (32.1%) off; Si's 36 were 0.20 eV (10.8%) off. As a test of the frozen core, HSE06's shifts between gas molecules were set against all-electron ΔSCF in PySCF: O 1s was, on average over 15 shifts, 0.02 eV (1%) off; Si 2p was, on average over 5 shifts, 0.26 eV (12%) too large; Hf 4f was, on average over 3 shifts, 0.29 eV (21%) too large. In r²SCAN, a cell of twice the area moved six shifts in three clean stacks by up to 0.04 eV (4% of a shift of 1 eV), and a 4 × 4 mesh of k-points by up to 0.01. A shift between two layers includes this model's interface dipole. Its error can only be judged from the band offsets, which have the functional's own error too. In our DFT code's HSE06 its barrier for holes from monoclinic HfO₂ into amorphous SiO₂, as a mean over its interfaces, is 0.44 eV (43%) under the median of 2 laboratories' measurements. Over this study's defects the size checks average 0.02, 0.03 and 0.07 eV at charges 0, ±1 and ±2 (about 9, 3 and 6% of the initial-state changes), though far-reaching forms have none. At ±3 and ±4, where few have one, the correction for the defect's images averages 0.4 eV (25%). No higher charge has one, so those are the least sure. ", "conventions": "A shift is positive where the binding energy is higher, and counts from a layer's mean line in the clean stack: O 1s and Hf 4f from that of the monoclinic HfO₂ and Si 2p from that of the amorphous SiO₂. A mean line is that of the layer's regular inner atoms, with their mean initial state and the mean screening of up to three of them. A shift's initial-state part is that of the core's Kohn–Sham level in the ground state, and its final-state part is the rest, which comes from how the hole is screened. Each binding energy is calculated as a difference from the same line in a gas, and put on an absolute scale by the measured O 1s at 539.9 eV in H₂O (as given in Huang, J. Chem. Theory Comput., 20, 7990, 2024) and Si 2p at 107.3 eV in SiH₄ (as given in Ozaki, arXiv:1607.05544, 2016). A shift uses no measured value. The valence edge of monoclinic HfO₂ is its bulk's, at the layer's middle in the clean stack, in each functional's own bands, and a crystal's includes spin–orbit coupling. Its distance from this cell's last filled level is our DFT code's, with r²SCAN's for PBEsol. A measurement from the Fermi level is higher by that level's height over the edge. An IAO charge is an atom's charge in our DFT code's intrinsic atomic orbitals, in HSE06, without the hole. Atoms keep their numbers in the clean stack. A depth counts from the plane that divides two layers, which an interface's own atoms can lie on either side of. Interface 1 is monoclinic HfO₂(001) under amorphous SiO₂. Interface 2 is monoclinic HfO₂(001) over amorphous SiO₂. Added atoms follow the last. A change is an atom's binding energy with the defect, less its own in the clean stack. Places in Å count from the defect's centre, with z across the layers. A size check is what a cell of twice the area, relaxed again, would add to a line's initial-state part, going by the potential at that atom in our DFT code's HSE06. The values don't include it.", "mean_lines_of_the_clean_stack": [{"line": "Hf 4f", "layer": "monoclinic HfO₂", "inner_atoms": 30, "of_which_a_hole_counts_in_the_mean": 3, "shift_eV": "the zero", "Hf 4f binding energy from the valence edge of monoclinic HfO₂, less that of gaseous HfF₄ from the vacuum, eV": {"HSE06": -11.63, "r²SCAN": -10.85, "PBEsol": -10.58}, "standard_deviation_of_their_initial_state_shifts_in_PBEsol_eV": 0.09, "slope_of_the_layer's_initial_state_shifts_along_z_in_PBEsol_eV_per_nm": 0.04, "part of the line that is screening by the other layers, in the continuum model, eV": 0.05}, {"line": "O 1s", "layer": "monoclinic HfO₂", "inner_atoms": 50, "of_which_a_hole_counts_in_the_mean": 3, "shift_eV": "the zero", "O 1s binding energy from the valence edge of monoclinic HfO₂, eV": {"HSE06": 527.41, "r²SCAN": 528.12, "PBEsol": 528.53}, "standard_deviation_of_their_initial_state_shifts_in_PBEsol_eV": 0.21, "slope_of_the_layer's_initial_state_shifts_along_z_in_PBEsol_eV_per_nm": 0.04, "part of the line that is screening by the other layers, in the continuum model, eV": 0.05}, {"line": "Si 2p", "layer": "amorphous SiO₂", "inner_atoms": 20, "of_which_a_hole_counts_in_the_mean": 3, "shift_eV": "the zero", "Si 2p binding energy from the valence edge of monoclinic HfO₂, eV": {"HSE06": 100.25, "r²SCAN": 100.96, "PBEsol": 101.05}, "standard_deviation_of_their_initial_state_shifts_in_PBEsol_eV": 0.18, "slope_of_the_layer's_initial_state_shifts_along_z_in_PBEsol_eV_per_nm": 0.07, "part of the line that is screening by the other layers, in the continuum model, eV": -0.1}, {"line": "O 1s", "layer": "amorphous SiO₂", "inner_atoms": 38, "of_which_a_hole_counts_in_the_mean": 3, "shift_eV": {"HSE06": 1.82, "r²SCAN": 1.88, "PBEsol": 1.8}, "O 1s binding energy from the valence edge of monoclinic HfO₂, eV": {"HSE06": 529.23, "r²SCAN": 530.0, "PBEsol": 530.33}, "standard_deviation_of_their_initial_state_shifts_in_PBEsol_eV": 0.17, "slope_of_the_layer's_initial_state_shifts_along_z_in_PBEsol_eV_per_nm": 0.07, "part of the line that is screening by the other layers, in the continuum model, eV": -0.1}], "the_same_atoms_in_the_clean_stack": [{"atom": "O266", "place": "0.6 Å into the amorphous SiO₂ from interface 1", "bonds_angstrom": {"Si166": 1.596, "Hf50": 1.958}, "bond_angles_degrees": [132], "iao_charge": -0.83, "O 1s shift, eV": {"HSE06": -0.11, "r²SCAN": -0.07, "PBEsol": -0.09}, "parts_of_PBEsol's_shift_eV": {"initial_state": -0.83, "final_state": 0.74}}, {"atom": "Si152", "place": "0.6 Å into the amorphous SiO₂ from interface 1", "bonds_angstrom": {"O145": 1.622, "O237": 1.624, "O227": 1.627, "O233": 1.656}, "iao_charge": 1.76, "Si 2p shift, eV": {"HSE06": -0.45, "r²SCAN": -0.5, "PBEsol": -0.5}, "parts_of_PBEsol's_shift_eV": {"initial_state": 0.04, "final_state": -0.54}}, {"atom": "Hf46", "place": "1.2 Å into the monoclinic HfO₂ from interface 1", "bonds_angstrom": {"O249": 1.928, "O122": 2.002, "O118": 2.089, "O149": 2.124, "O227": 2.174, "O106": 2.204}, "iao_charge": 1.56, "Hf 4f shift, eV": {"HSE06": -0.3, "r²SCAN": -0.29, "PBEsol": -0.26}, "parts_of_PBEsol's_shift_eV": {"initial_state": -0.44, "final_state": 0.18}}], "with_the_defect": [{"charge": "+1", "net_spin_moment_mu_B": 0, "Fermi levels at which our DFT code's HSE06 has it lowest of the charges that stayed at the defect, in eV over the valence edge of monoclinic HfO₂ where that layer comes nearest, in a gap of 5.68 eV": [0.0, 4.04], "place": "1.5 Å into the amorphous SiO₂ from interface 1", "new_bonds_angstrom": {"Si166–O245": 1.8, "O266–H268": 0.96}, "atoms_with_a_hole": [{"atom": "O266", "which": "bonded to the added H", "place": "0.7 Å into the amorphous SiO₂ from interface 1", "bonds_angstrom": {"H268": 0.962, "Si166": 1.827, "Hf50": 2.192}, "bond_angles_degrees": [105, 119, 136], "iao_charge": -0.78, "O 1s shift, eV": {"HSE06": 2.4, "r²SCAN": 2.41, "PBEsol": 2.26}, "parts_of_PBEsol's_shift_eV": {"initial_state": 0.97, "final_state": 1.29}, "change_eV": {"HSE06": 2.51, "r²SCAN": 2.48, "PBEsol": 2.35}, "parts_of_PBEsol's_change_eV": {"initial_state": 1.8, "final_state": 0.55}, "size_check_eV": 0.01}, {"atom": "Si152", "which": "4.6 Å from the defect's centre", "place": "0.6 Å into the amorphous SiO₂ from interface 1", "bonds_angstrom": {"O237": 1.62, "O145": 1.622, "O227": 1.631, "O233": 1.654}, "iao_charge": 1.75, "Si 2p shift, eV": {"HSE06": -0.21, "r²SCAN": -0.27, "PBEsol": -0.29}, "parts_of_PBEsol's_shift_eV": {"initial_state": 0.25, "final_state": -0.54}, "change_eV": {"HSE06": 0.24, "r²SCAN": 0.23, "PBEsol": 0.21}, "parts_of_PBEsol's_change_eV": {"initial_state": 0.21, "final_state": 0.0}, "size_check_eV": 0.01}, {"atom": "Hf46", "which": "5.3 Å from the defect's centre", "place": "1.2 Å into the monoclinic HfO₂ from interface 1", "bonds_angstrom": {"O249": 1.923, "O122": 2.003, "O118": 2.086, "O149": 2.137, "O227": 2.184, "O106": 2.203}, "iao_charge": 1.56, "Hf 4f shift, eV": {"HSE06": -0.06, "r²SCAN": -0.05, "PBEsol": -0.04}, "parts_of_PBEsol's_shift_eV": {"initial_state": -0.22, "final_state": 0.18}, "change_eV": {"HSE06": 0.24, "r²SCAN": 0.23, "PBEsol": 0.22}, "parts_of_PBEsol's_change_eV": {"initial_state": 0.22, "final_state": 0.0}, "size_check_eV": -0.02}], "near_atoms_angstrom": {"H268": [0.0, 0.0, 0.0], "O266": [-0.18, 0.52, -0.79], "O260": [-1.46, 0.88, 1.14], "Si166": [-1.71, 1.45, -0.42], "Hf50": [1.12, 0.26, -2.54], "O135": [2.08, -1.45, -1.69], "O265": [-2.69, 0.66, -1.48], "O133": [2.81, 0.97, -1.22], "O255": [1.04, 2.46, -1.96], "O130": [-0.65, -0.45, -3.24], "Si160": [-1.44, 1.4, 2.68], "O138": [-1.39, 2.7, -1.53], "Si157": [2.3, 2.49, -0.94], "O142": [3.43, -0.95, 0.54], "O196": [0.02, 2.01, 3.0], "O194": [1.9, 3.02, 0.53], "Si171": [3.56, -1.27, -1.0], "Si152": [-3.62, -2.69, -0.91], "Hf46": [-1.23, -4.4, -2.71]}, "PBEsol's initial-state changes of the near atoms' lines, with no hole, eV": {"O266 1s": 1.8, "O260 1s": 0.48, "Si166 2p": 1.24, "Hf50 4f": 0.78, "O135 1s": 0.38, "O265 1s": 0.39, "O133 1s": 0.33, "O255 1s": 0.37, "O130 1s": 0.38, "Si160 2p": 0.3, "O138 1s": 0.22, "Si157 2p": 0.28, "O142 1s": 0.28, "O196 1s": 0.33, "O194 1s": 0.3, "Si171 2p": 0.33}}, {"charge": "−1", "net_spin_moment_mu_B": 0, "Fermi levels at which our DFT code's HSE06 has it lowest of the charges that stayed at the defect, in eV over the valence edge of monoclinic HfO₂ where that layer comes nearest, in a gap of 5.68 eV": [4.06, 5.68], "place": "0.8 Å into the amorphous SiO₂ from interface 1", "new_bonds_angstrom": {"Hf46–H268": 2.43, "Si152–H268": 1.53}, "atoms_with_a_hole": [{"atom": "O266", "which": "5.5 Å from the defect's centre", "place": "0.6 Å into the amorphous SiO₂ from interface 1", "bonds_angstrom": {"Si166": 1.596, "Hf50": 1.957}, "bond_angles_degrees": [131], "iao_charge": -0.83, "O 1s shift, eV": {"HSE06": -0.34, "r²SCAN": -0.29, "PBEsol": -0.29}, "parts_of_PBEsol's_shift_eV": {"initial_state": -1.05, "final_state": 0.76}, "change_eV": {"HSE06": -0.23, "r²SCAN": -0.22, "PBEsol": -0.2}, "parts_of_PBEsol's_change_eV": {"initial_state": -0.22, "final_state": 0.02}, "size_check_eV": -0.01}, {"atom": "Si152", "which": "bonded to the added H", "place": "0.6 Å into the amorphous SiO₂ from interface 1", "bonds_angstrom": {"H268": 1.53, "O237": 1.696, "O227": 1.722, "O233": 1.726, "O145": 1.741}, "iao_charge": 1.53, "Si 2p shift, eV": {"HSE06": -1.54, "r²SCAN": -1.56, "PBEsol": -1.52}, "parts_of_PBEsol's_shift_eV": {"initial_state": -0.72, "final_state": -0.8}, "change_eV": {"HSE06": -1.09, "r²SCAN": -1.06, "PBEsol": -1.02}, "parts_of_PBEsol's_change_eV": {"initial_state": -0.76, "final_state": -0.26}, "size_check_eV": 0.02}, {"atom": "Hf46", "which": "bonded to the added H", "place": "1.1 Å into the monoclinic HfO₂ from interface 1", "bonds_angstrom": {"O249": 1.946, "O122": 2.012, "O149": 2.126, "O118": 2.132, "O227": 2.133, "O106": 2.23, "H268": 2.426}, "iao_charge": 1.54, "Hf 4f shift, eV": {"HSE06": -0.71, "r²SCAN": -0.68, "PBEsol": -0.65}, "parts_of_PBEsol's_shift_eV": {"initial_state": -0.77, "final_state": 0.12}, "change_eV": {"HSE06": -0.41, "r²SCAN": -0.4, "PBEsol": -0.39}, "parts_of_PBEsol's_change_eV": {"initial_state": -0.33, "final_state": -0.06}, "size_check_eV": 0.02}], "near_atoms_angstrom": {"H268": [0.0, 0.0, 0.0], "Si152": [-0.67, 1.36, -0.21], "O227": [0.63, 1.74, -1.26], "O233": [-1.98, 0.57, -1.02], "O211": [1.72, -0.64, 1.43], "O237": [-0.87, 1.71, 1.44], "Hf46": [1.51, -0.1, -1.9], "O122": [-0.25, -0.69, -2.67], "O249": [1.83, -1.81, -1.03], "O197": [-0.17, -2.56, 1.74], "O149": [3.06, 0.57, -0.6], "Si163": [1.22, -1.93, 2.25], "Si161": [3.15, -0.35, 0.71], "O145": [-1.39, 2.83, -0.79], "O232": [-2.88, 0.21, 1.54], "Hf42": [-2.17, -1.17, -2.21], "Si151": [-2.14, 1.37, 2.37], "O266": [2.81, 4.69, -0.16]}, "PBEsol's initial-state changes of the near atoms' lines, with no hole, eV": {"Si152 2p": -0.76, "O227 1s": -0.82, "O233 1s": -0.74, "O211 1s": -0.46, "O237 1s": -1.18, "Hf46 4f": -0.33, "O122 1s": -0.3, "O249 1s": -0.35, "O197 1s": -0.31, "O149 1s": -0.32, "Si163 2p": -0.35, "Si161 2p": -0.33, "O145 1s": -0.91, "O232 1s": -0.48, "Hf42 4f": -0.39, "Si151 2p": -0.64}}], "agreement_of_the_functionals_on_the_changes": {"margin": 0.1, "all methods": {"on_each_atom's_sign": {"agree": 6, "disagree": 0}, "on_each_pair's_order": {"agree": 14, "disagree": 0, "too_close_to_tell": 1}}, "r²SCAN against HSE06": {"on_each_atom's_sign": {"agree": 6, "disagree": 0}, "on_each_pair's_order": {"agree": 14, "disagree": 0, "too_close_to_tell": 1}, "mean_difference": 0.0, "mean_absolute_difference_as_percent_of_the_mean_size": 2.1, "mean_absolute_difference_in_changes_between_atoms_as_percent_of_their_mean_size": 1.9}, "PBEsol against HSE06": {"on_each_atom's_sign": {"agree": 6, "disagree": 0}, "on_each_pair's_order": {"agree": 14, "disagree": 0, "too_close_to_tell": 1}, "mean_difference": -0.015, "mean_absolute_difference_as_percent_of_the_mean_size": 7.0, "mean_absolute_difference_in_changes_between_atoms_as_percent_of_their_mean_size": 6.7}}, "median minutes for one hole on 32 CPUs, with each functional starting from the last one's orbitals": {"PBEsol": 7.5, "r²SCAN": 8.7, "HSE06": 41.8}, "run_times": ["single points of the ground state in VASP, in PBEsol, then r²SCAN, then HSE06, 3 runs (267 to 268 atoms): 4,265 to 8,647 s each on 32 vCPUs (AMD EPYC, Intel Xeon).", "single points with a core hole in VASP, in PBEsol, then r²SCAN, then HSE06, 21 runs (267 to 268 atoms): 2,412 to 4,860 s each on 32 vCPUs (AMD EPYC, Intel Xeon)."]}